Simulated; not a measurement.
{"material": "amorphous SiO₂/largely crystalline HfO₂ with an oxide layer of 75% Ga and 25% W", "family": "dipole layers between amorphous silica and largely crystalline hafnia", "design": {"dopant": "W", "codopant": "Ga", "share": 75}, "added_cations_1e14_per_cm2": {"Ga": 5.44, "W": 1.81}, "method": "Learned potentials made this structure. NEP89 quenched the two films, and PET-MAD relaxed them, and then, with every mass set to 25 u, melted the middle of the stack at 5000 K, held it at 3200 K for 4.5 ps, cooled it to 1400 K in 9 ps and then to 100 K, and relaxed it. r²SCAN at 500 eV (PAW, Γ point, dipole correction) then relaxed it for up to 12 steps, towards 0.12 eV/Å. Atoms tagged 0 stayed where the potentials put them, and those tagged 2 moved as one body. The undoped stacks' and crystalline oxides' values were calculated beforehand in the DFT code, with the same PAW files. A threshold shift is the vacuum step of a blank, which is the same stack with a layer of HfO₂, less this stack's.", "check_against_measurements": "This method missed its check: for six elements, differences between mean shifts were 0.32 V off, where 0.25 was allowed and predicting no change gives 0.44. That supports a large change's direction, and not its size. The other quantities are unchecked. No measured shift was compared for Ga. No measured shift was compared for W.", "limits": "There is no silicon channel, gate metal or fixed charge, and the layer was put at the interface by hand. The potentials have no explicit long-range electrostatics. PET-MAD's energies favour large dipoles more than r²SCAN's do, so it probably exaggerates differences between layers. The slab's free faces can set its gap. The melt's height is fixed by an assumed volume for each oxide, which the added thickness mostly repeats.", "note": "This is one small glass. Its step scatters from glass to glass by 0.6 to 1.2 V, depending on the layer, so only the mean of many is a prediction. A state's shares are as the DFT code divides it among the atoms, and another division would give other shares.", "zero_of_the_shifts": "The blank only adds HfO₂ to HfO₂, which should shift nothing, yet its vacuum step lies 0.26 ± 0.05 V from that of the stack with no layer, for an unknown cause. So the zero of these shifts is unsure by about that much, and those from the blank were mostly more negative than the measured ones.", "threshold_shift_of_all_cells_V": {"mean": 0.185, "standard_error": 0.071, "cells": 127, "mean_from_the_stack_with_no_layer": 0.453}, "r2SCAN": {"vacuum_step_hafnia_less_silica_eV": -1.902, "slab_gap_eV": 2.664, "highest_filled_state_shares": {"O": 0.96, "Si": 0.02, "Hf": 0.0, "Ga": 0.02, "W": 0.0}, "lowest_empty_state_shares": {"O": 0.36, "Si": 0.0, "Hf": 0.04, "Ga": 0.03, "W": 0.57}, "threshold_shift_V": 0.672, "largest_force_left_eV_per_angstrom": 0.092, "dopants": {"Ga": {"effective_coordination_number": 3.72, "oxygen_bond_angstrom": 1.842, "share_of_its_oxygens_on_Si": 0.28, "share_of_its_oxygens_on_Hf": 0.44}, "W": {"effective_coordination_number": 4.52, "oxygen_bond_angstrom": 1.838, "share_of_its_oxygens_on_Si": 0.0, "share_of_its_oxygens_on_Hf": 0.7}}, "Si_O_Si_bridges": 45, "oxygens_on_one_Si": 6, "O_O_bonds": 0}, "structure_from_the_learned_potentials": {"cell_angstrom": [10.5, 10.5, 29.0], "elements": "O Si O O Si Si O O O O O Si O Si O Si O O Si O O O O Si Si O Si O Si O Si O O O Si Si O O Si O O O Si O Si O Si Si Si O O O Si Si O O O Si O O O O O O O Si O O O O O O O O O Hf Hf O O O O O O O O Hf O O O O O O O Hf O O O O O O Hf Hf O O O O Hf O Hf Hf O O O Hf Hf O O O O Hf O O O Hf O Hf O O O Hf Hf Hf O Hf O Hf O Hf Hf Hf Hf O O Hf Ga O Ga Ga O W O Ga O O W Ga O O O O O O O Ga O O O", "tags": "10000011001001100010110110111100101010111001000100110000111000100000101021221112222212211222121221111221111112211112122111212222222222111122111111111111111111111111111", "positions_angstrom": [[8.361, 9.458, 9.528], [5.124, 1.172, 6.139], [5.323, 3.706, 8.477], [8.865, 1.651, 5.842], [7.66, 2.62, 6.361], [10.136, 1.412, 6.812], [5.42, 1.134, 12.533], [3.886, 0.377, 10.349], [8.237, 4.099, 6.108], [4.528, 6.225, 8.483], [9.919, 9.794, 11.97], [8.641, 9.618, 7.969], [7.549, 8.554, 5.117], [2.054, 1.844, 13.121], [2.416, 3.192, 12.266], [0.167, 6.698, 8.503], [8.772, 8.165, 7.267], [3.753, 8.69, 8.944], [2.913, 10.016, 9.354], [9.89, 0.076, 7.69], [0.874, 3.43, 10.096], [3.188, 9.12, 17.329], [0.75, 8.021, 7.707], [9.199, 8.437, 12.523], [0.527, 0.051, 11.042], [2.434, 0.303, 8.003], [7.22, 8.697, 10.4], [8.052, 7.888, 11.5], [2.076, 4.1, 10.933], [3.3, 4.313, 9.893], [5.025, 7.752, 8.528], [9.002, 6.321, 5.299], [6.133, 1.733, 10.164], [10.246, 2.674, 7.841], [8.503, 3.777, 11.738], [6.013, 2.256, 8.674], [3.941, 1.279, 16.454], [3.163, 4.462, 7.08], [10.114, 2.615, 9.523], [1.54, 5.528, 11.511], [6.196, 9.737, 11.055], [3.552, 1.296, 5.759], [1.809, 5.321, 6.778], [1.533, 0.761, 12.06], [9.44, 5.14, 6.327], [1.423, 5.681, 8.33], [2.34, 0.419, 6.393], [0.065, 6.191, 11.493], [8.935, 7.883, 5.658], [7.305, 10.165, 7.244], [1.533, 9.629, 10.139], [6.996, 4.16, 12.233], [4.047, 4.688, 8.472], [1.264, 8.144, 6.158], [5.156, 1.198, 7.777], [0.493, 4.634, 6.057], [6.296, 7.732, 9.516], [5.355, 0.614, 11.036], [8.753, 3.229, 10.203], [9.471, 5.82, 7.804], [0.996, 1.225, 5.987], [10.416, 8.448, 5.254], [10.39, 7.339, 12.621], [2.024, 6.709, 5.911], [6.22, 2.295, 5.649], [6.49, 9.203, 6.196], [7.465, 2.416, 7.965], [5.609, 8.139, 7.052], [10.345, 6.939, 10.046], [2.268, 9.375, 5.871], [10.268, 1.105, 10.087], [5.518, 10.246, 5.462], [4.498, 5.092, 23.833], [0.093, 4.407, 15.151], [6.983, 10.341, 22.065], [8.458, 3.342, 23.452], [8.617, 6.056, 20.182], [0.634, 8.544, 20.194], [9.758, 3.816, 17.476], [1.733, 3.338, 22.066], [4.5, 8.59, 23.829], [6.98, 3.342, 22.069], [9.705, 3.35, 21.865], [4.501, 1.591, 23.83], [8.182, 4.168, 19.58], [5.868, 5.092, 22.359], [4.458, 10.343, 21.872], [3.242, 6.736, 19.1], [4.503, 3.04, 18.134], [1.733, 6.838, 22.068], [2.058, 1.586, 23.88], [9.753, 1.594, 23.818], [8.652, 9.787, 18.773], [0.619, 5.089, 22.351], [7.909, 4.087, 15.161], [7.312, 8.593, 23.88], [2.057, 5.086, 23.881], [0.599, 1.592, 20.282], [0.304, 5.262, 20.195], [6.023, 1.679, 20.201], [8.753, 8.054, 17.713], [0.622, 8.587, 22.349], [4.454, 6.844, 21.874], [6.281, 5.148, 17.827], [5.416, 8.583, 20.105], [5.276, 9.405, 14.925], [7.901, 0.701, 17.313], [6.26, 1.32, 15.397], [6.92, 7.992, 15.043], [0.623, 1.588, 22.348], [7.313, 1.59, 23.879], [5.704, 7.782, 17.133], [6.252, 6.4, 14.189], [10.422, 10.386, 19.467], [2.616, 1.835, 17.961], [2.058, 8.59, 23.88], [5.908, 0.079, 17.878], [6.982, 6.841, 22.07], [1.735, 10.339, 22.063], [8.061, 4.93, 16.994], [9.512, 6.231, 18.384], [1.384, 3.364, 18.509], [9.751, 5.094, 23.825], [10.075, 3.186, 19.541], [9.753, 8.59, 23.82], [8.459, 6.84, 23.453], [4.453, 3.347, 21.874], [9.706, 6.842, 21.864], [7.311, 5.091, 23.883], [3.203, 3.337, 23.458], [8.459, 10.34, 23.45], [5.87, 1.591, 22.358], [9.709, 10.342, 21.864], [3.205, 10.338, 23.456], [8.159, 6.76, 16.205], [6.134, 3.557, 19.323], [0.824, 9.481, 15.127], [5.267, 6.904, 18.948], [3.205, 6.837, 23.458], [5.871, 8.592, 22.358], [5.013, 0.008, 19.755], [6.949, 2.678, 17.452], [1.044, 0.467, 17.774], [1.292, 6.862, 19.098], [1.523, 9.375, 16.778], [9.146, 1.443, 15.668], [4.876, 0.515, 14.096], [9.419, 3.032, 14.52], [2.329, 3.245, 16.233], [5.312, 2.516, 16.38], [9.414, 5.124, 11.806], [10.49, 0.485, 14.881], [9.115, 1.605, 18.738], [0.751, 1.985, 14.171], [0.977, 4.279, 16.717], [4.854, 9.39, 16.755], [7.512, 7.346, 19.236], [3.28, 0.732, 19.403], [7.979, 9.403, 16.373], [1.506, 5.898, 17.19], [5.173, 3.774, 15.144], [8.383, 8.682, 13.884], [3.208, 1.218, 14.03], [6.59, 4.665, 13.917], [5.827, 5.284, 20.25], [0.333, 8.309, 17.75], [9.087, 2.7, 12.794]]}, "structure_after_r2SCAN": {"cell_angstrom": [10.5, 10.5, 29.0], "elements": "O Si O O Si Si O O O O O Si O Si O Si O O Si O O O O Si Si O Si O Si O Si O O O Si Si O O Si O O O Si O Si O Si Si Si O O O Si Si O O O Si O O O O O O O Si O O O O O O O O O Hf Hf O O O O O O O O Hf O O O O O O O Hf O O O O O O Hf Hf O O O O Hf O Hf Hf O O O Hf Hf O O O O Hf O O O Hf O Hf O O O Hf Hf Hf O Hf O Hf O Hf Hf Hf Hf O O Hf Ga O Ga Ga O W O Ga O O W Ga O O O O O O O Ga O O O", "tags": "10000011001001100010110110111100101010111001000100110000111000100000101021221112222212211222121221111221111112211112122111212222222222111122111111111111111111111111111", "positions_angstrom": [[8.336, 9.483, 9.529], [5.124, 1.172, 6.139], [5.323, 3.706, 8.477], [8.865, 1.651, 5.842], [7.66, 2.62, 6.361], [10.136, 1.412, 6.812], [5.38, 1.338, 12.46], [3.933, 0.414, 10.313], [8.237, 4.099, 6.108], [4.528, 6.225, 8.483], [9.971, 9.916, 11.893], [8.641, 9.618, 7.969], [7.549, 8.554, 5.117], [2.1, 2.036, 13.087], [2.498, 3.351, 12.227], [0.167, 6.698, 8.503], [8.772, 8.165, 7.267], [3.753, 8.69, 8.944], [2.951, 10.037, 9.345], [9.89, 0.076, 7.69], [0.872, 3.543, 10.101], [3.421, 9.634, 17.215], [0.75, 8.021, 7.707], [9.267, 8.595, 12.498], [0.599, 0.172, 11.023], [2.434, 0.303, 8.003], [7.21, 8.749, 10.438], [8.075, 7.986, 11.557], [2.088, 4.222, 10.907], [3.32, 4.352, 9.886], [5.025, 7.752, 8.528], [9.002, 6.321, 5.299], [6.204, 1.734, 10.147], [10.246, 2.674, 7.841], [8.531, 3.921, 11.718], [6.013, 2.256, 8.674], [4.209, 1.782, 16.371], [3.163, 4.462, 7.08], [10.132, 2.701, 9.512], [1.594, 5.668, 11.473], [6.217, 9.795, 11.144], [3.552, 1.296, 5.759], [1.809, 5.321, 6.778], [1.555, 0.927, 12.064], [9.44, 5.14, 6.327], [1.423, 5.681, 8.33], [2.34, 0.419, 6.393], [0.111, 6.315, 11.49], [8.935, 7.883, 5.658], [7.305, 10.165, 7.244], [1.594, 9.7, 10.181], [7.046, 4.424, 12.177], [4.047, 4.688, 8.472], [1.264, 8.144, 6.158], [5.156, 1.198, 7.777], [0.493, 4.634, 6.057], [6.266, 7.786, 9.564], [5.379, 0.668, 11.029], [8.782, 3.337, 10.201], [9.471, 5.82, 7.804], [0.996, 1.225, 5.987], [10.416, 8.448, 5.254], [10.438, 7.473, 12.606], [2.024, 6.709, 5.911], [6.22, 2.295, 5.649], [6.49, 9.203, 6.196], [7.465, 2.416, 7.965], [5.609, 8.139, 7.052], [10.328, 6.995, 10.031], [2.268, 9.375, 5.871], [10.324, 1.198, 10.061], [5.518, 10.246, 5.462], [4.954, 5.652, 23.701], [0.309, 4.844, 14.997], [7.438, 10.901, 21.933], [8.913, 3.901, 23.32], [9.047, 6.598, 20.05], [1.059, 9.096, 20.066], [10.055, 4.336, 17.355], [2.188, 3.898, 21.934], [4.956, 9.15, 23.698], [7.436, 3.902, 21.938], [10.161, 3.91, 21.733], [4.956, 2.151, 23.698], [8.518, 4.748, 19.408], [6.324, 5.652, 22.228], [4.914, 10.903, 21.741], [3.595, 7.252, 18.969], [4.789, 3.549, 18.036], [2.189, 7.398, 21.937], [2.514, 2.146, 23.748], [10.208, 2.153, 23.686], [9.028, 10.283, 18.679], [1.075, 5.648, 22.22], [8.12, 4.573, 15.065], [7.768, 9.152, 23.749], [2.513, 5.646, 23.75], [1.01, 2.148, 20.141], [0.71, 5.802, 20.075], [6.398, 2.196, 20.076], [9.122, 8.569, 17.578], [1.078, 9.147, 22.217], [4.91, 7.403, 21.742], [6.542, 5.636, 17.723], [5.808, 9.137, 19.974], [5.481, 9.832, 14.9], [8.183, 1.177, 17.307], [6.446, 1.81, 15.221], [7.077, 8.403, 15.05], [1.079, 2.147, 22.217], [7.769, 2.15, 23.748], [5.969, 8.27, 17.065], [6.454, 6.822, 14.158], [10.794, 10.926, 19.365], [2.901, 2.37, 17.863], [2.514, 9.149, 23.748], [6.18, 0.595, 17.77], [7.438, 7.401, 21.938], [2.191, 10.898, 21.932], [8.317, 5.393, 16.897], [9.958, 6.8, 18.295], [1.684, 3.923, 18.35], [10.207, 5.653, 23.694], [10.415, 3.716, 19.418], [10.209, 9.15, 23.689], [8.914, 7.399, 23.321], [4.909, 3.906, 21.743], [10.161, 7.402, 21.732], [7.767, 5.651, 23.751], [3.659, 3.897, 23.327], [8.915, 10.899, 23.318], [6.326, 2.15, 22.226], [10.164, 10.902, 21.732], [3.661, 10.897, 23.324], [8.405, 7.23, 16.173], [6.416, 4.082, 19.213], [0.891, 9.898, 15.037], [5.611, 7.415, 18.888], [3.66, 7.397, 23.327], [6.327, 9.151, 22.226], [5.324, 0.555, 19.656], [7.229, 3.168, 17.352], [1.338, 1.008, 17.629], [1.641, 7.406, 18.907], [1.794, 9.933, 16.591], [9.283, 1.915, 15.664], [4.936, 0.884, 14.091], [9.589, 3.464, 14.44], [2.559, 3.687, 16.071], [5.601, 2.996, 16.266], [9.512, 5.213, 11.853], [10.474, 0.85, 14.801], [9.422, 2.126, 18.716], [0.806, 2.322, 14.098], [1.25, 4.782, 16.542], [5.106, 9.877, 16.721], [7.895, 7.836, 19.098], [3.584, 1.239, 19.287], [8.221, 9.904, 16.314], [1.837, 6.394, 16.992], [5.368, 4.267, 15.054], [8.549, 9.003, 13.87], [3.21, 1.408, 14.05], [6.742, 5.09, 13.822], [6.19, 5.811, 20.148], [0.68, 8.852, 17.622], [9.046, 2.866, 12.834]]}, "run_times": ["melt and quench of 2 cells with the learned potential PET-MAD, 64 runs (167 atoms): 2,090 to 6,713 s each on 4 vCPUs (AMD EPYC, Intel Xeon).", "r²SCAN relaxation, 127 runs (167 atoms): 114 to 1,337 s each on 16 vCPUs (AMD EPYC, Intel Xeon).", "HSE06 single point, 4 runs (167 atoms): 432 to 1,443 s each on 16 vCPUs (AMD EPYC, Intel Xeon)."]}